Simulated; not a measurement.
{"step": "CH3CH2CHC* → CH3CHCHC* + H*", "face": "Mo(110)", "about": "Part of a network of reactions for the thermal atomic layer deposition of Mo on itself. The slab was cut from the crystal at rev-vdW-DF2's lattice (a = 3.149 Å), and is 6.7 Å thick, with its lowest 50% of atoms held. In rev-vdW-DF2's tests of this slab with Cl, CO and an adatom, a finer k-mesh than the energies' moved an energy of adsorption by up to 0.03 eV (1.5%), a wider cell (where the site was the same) by 0.02 eV (0.8%), and more held layers by 0.02 eV (0.9%), where the percentages are of those energies' mean size. ", "method": "Plane-wave PAW DFT in our DFT code. rev-vdW-DF2 made the structures and vibrations, from starts that learned potentials proposed, and r²SCAN+rVV10, optB88-vdW and RPBE are single points on those structures. optB88-vdW is close kin to rev-vdW-DF2, so their agreement shows little, and RPBE has no dispersion, so it binds large fragments too weakly. A star marks what is adsorbed. Each fragment is alone in its cell on a clean face, where a film that grows is crowded and rough. Energies are electronic, with no zero-point energy unless they say so. The slab is Mo64, with its lowest 32 atoms held, in a cell of 1.12 nm² by 25 Å, with a dipole correction. Its k-mesh is 2×2 shifted for structures and 3×3 for energies, which are extrapolated from a Gaussian smearing of 0.2 eV. Each energy had a search for lower electronic states. rev-vdW-DF2's also tested for a magnet, and the other methods have spin only where it found one. Wavenumbers are with the slab held still, so by the reduced mass the stretch of a bond to one of its atoms is too low, by up to about half where that atom is much the lighter. Reactants and products are each at their lowest found, and apart, from runs that aren't among those timed here. Atoms count as bonded within 1.22 times the sum of their covalent radii plus 0.1 Å, and hollows of different stacking aren't told apart.", "search": "The learned potential PET-MAD began 18 scans and 40 guesses with the bonds half made, and refined the lowest, which it also tried at 24 other places. Another learned potential climbed from 32 copies of the lowest tops. DFT tried 4 of the lowest paths, and a lower one may exist. Moves between sites and conformers are taken to be faster than the step. One calculator jumped between all these structures, which is the likely cause of any warning on its trajectory's energy.", "known_errors": ["Against 15 barriers of small molecules on Ru, Rh, Ir and NiAl, derived from measurements (three are those of functionals that match molecular beams, one of them RPBE), the mean absolute error was 0.41 eV (46% of the mean size) in rev-vdW-DF2, 0.50 (55%) in r²SCAN+rVV10, 0.35 (39%) in optB88-vdW and 0.16 (18%) in RPBE. On average rev-vdW-DF2 put the 7 from the gas 0.56 eV (77%) too low, the 5 splittings on the surface 0.29 eV (31%) too low and the 3 recombinations 0.28 eV (22%) too high. In rev-vdW-DF2, 29 differences between them of over 0.2 eV (0.87 on average) were 58% off, and 86% had the right sign. So rev-vdW-DF2 missed our pass mark (0.2 eV and 25%, with differences under 50% off and 85% right in sign). RPBE met it. Trends between faces are barely tested. No measured case had a halogen, a precursor or a large ligand, or was on Mo or a silicide.", "A random 162 steps were searched again on PET-MAD alone, about three times as hard and from another seed. In rev-vdW-DF2 its top was over 0.1 eV lower (about 14% of a typical barrier) in 24, and that much higher in 11. Only 10 of the lower ones were converged saddles that lead to the products, and those were at most 0.5 eV lower.", "As a test of the program alone, VASP made r²SCAN+rVV10 single points on the same structures for 1099 steps of smaller fragments without spin. Its barriers differed from our DFT code's by a mean 0.004 eV (0.6% of their mean size), and by at most 0.03."], "outcome": "The top is a saddle that was converged on DFT's forces, with a negative curvature along its mode. DFT relaxations from its two sides gave the structures before and after it. Those could stop at 0.05 eV/Å, so either may be a shelf and no true minimum.", "top_above_the_reactants_eV": {"rev-vdW-DF2": 0.29, "r²SCAN+rVV10": 0.28, "optB88-vdW": 0.37, "RPBE": 0.39, "range": "0.11 eV, 33% of their mean size (0.09 eV without RPBE)"}, "reaction_energy_eV": {"rev-vdW-DF2": -0.54, "r²SCAN+rVV10": -0.6, "optB88-vdW": -0.46, "RPBE": -0.29, "range": "0.31 eV, 66% of their mean size (0.14 eV without RPBE)", "signs": "agree"}, "rates": {"about": "By transition-state theory, at kT/h over the highest in free energy of the top and the two sides, with no tunnelling, diffusion or count of equivalent paths. Where two fragments meet, a constant is per site, and is to be multiplied by both coverages. The adsorbate's atoms vibrate harmonically on a rigid slab, with imaginary modes and those under 50 cm⁻¹ raised to that, which understates the entropy of what is loosely bound.", "°C": [200, 300, 400], "forward": {"rev-vdW-DF2_zero_point_change_to_the_top_eV": -0.13, "rev-vdW-DF2_prefactor_over_the_top_at_300_°C_per_s": "5.3e+12", "log10_rate_constant_per_s": {"rev-vdW-DF2": [10.9, 11.3, 11.5], "r²SCAN+rVV10": [11.0, 11.3, 11.6], "optB88-vdW": [10.1, 10.6, 11.0], "RPBE": [9.9, 10.5, 10.9], "range": [1.1, 0.8, 0.7], "range_without_RPBE": [0.9, 0.7, 0.6]}}, "backward": {"rev-vdW-DF2_zero_point_change_to_the_top_eV": 0.01, "rev-vdW-DF2_prefactor_over_the_top_at_300_°C_per_s": "3.1e+13", "log10_rate_constant_per_s": {"rev-vdW-DF2": [4.4, 6.1, 7.2], "r²SCAN+rVV10": [3.8, 5.6, 6.8], "optB88-vdW": [4.4, 6.1, 7.2], "RPBE": [6.1, 7.5, 8.4], "range": [2.3, 1.9, 1.6], "range_without_RPBE": [0.6, 0.5, 0.4]}}}, "in_rev-vdW-DF2": {"apart": {"CH3CH2CHC*": "C to 3 Mo; C to 2 Mo; H to 1 Mo", "CH3CHCHC*": "C to 3 Mo; C to 1 Mo; C to 2 Mo; H to 1 Mo", "H*": "H to 3 Mo"}, "along_the_path": {"before": {"eV_against_the_top_on_the_structures_mesh": -0.18, "parting_C4–H6_Å": 1.18, "bonded": "C to 4 Mo; C to 2 Mo; C to 1 Mo; H to 1 Mo"}, "top": {"eV_against_the_top_on_the_structures_mesh": 0.0, "parting_C4–H6_Å": 1.54, "bonded": "C to 4 Mo; C to 2 Mo; C to 1 Mo; H to 1 Mo"}, "after": {"eV_against_the_top_on_the_structures_mesh": -0.46, "parting_C4–H6_Å": 2.51, "bonded": "C to 4 Mo; C to 2 Mo; C to 1 Mo; H to 3 Mo"}}, "at_the_top": {"bonds_to_the_slab_Å": {"C1–Mo(s)": [2.06, 2.19, 2.3, 2.46], "C2–Mo(s)": [2.35, 2.47], "C4–Mo(s)": [2.38], "H6–Mo(s)": [1.8]}, "own_bonds_Å": {"C1–C2": 1.43, "C2–C4": 1.47, "C4–C7": 1.51}, "bader_charge_e": -1.21, "bader_charges_e": {"C1": -0.86, "C2": -0.22, "C4": -0.09, "C7": 0.03}, "work_function_eV": {"clean": 4.84, "with_it": 4.3}, "d_band_centre_of_the_bonded_atoms_when_clean_eV": -0.21, "largest_move_of_a_slab_atom_Å": 0.22, "wavenumbers_cm-1": "893i 63 121 163 202 275 289 346 437 474 524 571 748 897 981 1052 1089 1119 1177 1254 1330 1359 1430 1436 1706 2810 2930 2990 3009 3015", "structure_Å": "C1 0.00 0.00 1.21; C2 0.36 -1.10 2.05; H3 -0.42 -1.82 2.40; C4 1.71 -1.32 2.57; H5 2.19 -0.39 2.89; H6 2.85 -1.66 1.61; C7 1.90 -2.48 3.53; H8 1.43 -2.25 4.50; H9 2.96 -2.69 3.70; H10 1.44 -3.40 3.12; Mo(s) -0.98 -1.55 0.02; Mo(s) -1.69 1.09 0.08; Mo(s) 1.77 -1.38 0.19; Mo(s) 1.07 1.29 0.01"}}, "run_times": ["a search for a fragment's poses with the learned potential PET-MAD (74 atoms): 214 s on 16 vCPUs (AMD EPYC).", "a search for a step's saddles with the learned potential PET-MAD (74 atoms): 665 s on 16 vCPUs (AMD EPYC).", "rev-vdW-DF2 search for a saddle and its ends in our DFT code, with the learned potential PET-MAD choosing the steps, 2 runs (74 atoms): 282 to 742 s each on 16 vCPUs (AMD EPYC).", "rev-vdW-DF2 relaxation of a slab in our DFT code (64 atoms): 29 s on 16 vCPUs (AMD EPYC).", "rev-vdW-DF2 single point on a slab in our DFT code, with a search for lower electronic states, 3 runs (64 to 74 atoms): 20 to 281 s each on 16 vCPUs (AMD EPYC).", "r²SCAN+rVV10 single point on a slab in our DFT code, with a search for lower electronic states, 2 runs (64 to 74 atoms): 163 to 166 s each on 16 vCPUs (AMD EPYC).", "optB88-vdW single point on a slab in our DFT code, with a search for lower electronic states, 2 runs (64 to 74 atoms): 41 to 60 s each on 16 vCPUs (AMD EPYC).", "RPBE single point on a slab in our DFT code, with a search for lower electronic states, 2 runs (64 to 74 atoms): 45 to 50 s each on 16 vCPUs (AMD EPYC).", "searches for saddles and their ends with a learned potential, and not DFT (74 atoms): 16 s on one shared H100.", "rev-vdW-DF2 force constants of an adsorbate by finite differences in our DFT code, 2 runs (74 atoms): 432 to 435 s each on 16 vCPUs (AMD EPYC)."]}